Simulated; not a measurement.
{"formula": "CuZn3InS5", "space_group": "P1", "property": "piezoelectric response", "method": {"name": "r²SCAN, from the Berry phases and stresses of strained cells, the Born charges and the vibrations at Γ, at 0 K", "program": "dft", "known_error": "In our tests of r²SCAN on three crystals like wurtzite, d₃₃ was 2 to 20% from the measured one, and a soft crystal's coefficients, or those whose electrons' and atoms' parts largely cancel, can be much further off."}, "notes": ["The coefficients are the independent ones of one domain, in Voigt's notation, with x along a and y in the plane of a and b. e is for a held strain, and d for a free crystal.", "The remaining notes are on the crystal's structure and ground state.", "r²SCAN puts Cu's and Ag's filled d levels too high, so such a compound's gap is typically 0.6 to 1.1 eV too narrow, and can close."], "caution": "Some of these results are doubtful; see the notes after them.", "structure": {"cell": {"a": 6.321, "b": 6.658, "c": 10.172, "alpha": 109.11, "beta": 90.02, "gamma": 89.97}, "sites": [["Cu", "1a", 0, 0, 0], ["Cu", "1a", 0.4993, 0.8712, 0.3973], ["Zn", "1a", 0.0033, 0.2028, 0.4015], ["Zn", "1a", 0.4972, 0.265, 0.2067], ["Zn", "1a", 0.496, 0.4629, 0.5892], ["Zn", "1a", 0.4987, 0.6697, 0.0017], ["Zn", "1a", 0.9903, 0.4022, 0.7944], ["Zn", "1a", 0.9972, 0.7995, 0.598], ["In", "1a", 0.499, 0.0616, 0.7994], ["In", "1a", 0.9978, 0.5984, 0.1997], ["S", "1a", 0.3627, 0.9988, 0.0099], ["S", "1a", 0.3657, 0.4143, 0.7971], ["S", "1a", 0.3674, 0.7907, 0.5868], ["S", "1a", 0.3694, 0.1957, 0.3999], ["S", "1a", 0.3907, 0.6001, 0.2006], ["S", "1a", 0.8624, 0.88, 0.4077], ["S", "1a", 0.8675, 0.2478, 0.1984], ["S", "1a", 0.8677, 0.6714, 0.9895], ["S", "1a", 0.8672, 0.4698, 0.5974], ["S", "1a", 0.8913, 0.0678, 0.8014]], "relaxed_in": "r²SCAN", "starting_structure": "a calculated one from the Materials Project"}, "values": {"largest_longitudinal_e_C_per_m2": 0.24, "largest_longitudinal_d_pC_per_N": 2.7, "largest_shear_d_pC_per_N": 4.5, "size_of_hydrostatic_d_pC_per_N": 0.7, "largest_longitudinal_g_mV_m_per_N": 31.6, "largest_thickness_coupling_k2_percent": 0.5, "largest_shear_thickness_coupling_k2_percent": 1.0, "largest_clamped_film_e31f_C_per_m2": 0.25, "largest_harvesting_figure_GPa": 0.8, "e_C_per_m2": {"e11": 0.24, "e12": -0.18, "e13": -0.17, "e14": 0.0, "e15": 0.01, "e16": 0.0, "e21": 0.01, "e22": 0.0, "e23": -0.01, "e24": 0.0, "e25": 0.0, "e26": -0.11, "e31": 0.0, "e32": 0.0, "e33": -0.01, "e34": 0.0, "e35": -0.12, "e36": 0.0}, "d_pC_per_N": {"d11": 2.7, "d12": -1.7, "d13": -1.7, "d14": 0.0, "d15": 0.2, "d16": -0.1, "d21": 0.1, "d22": 0.1, "d23": -0.1, "d24": -0.1, "d25": 0.0, "d26": -4.3, "d31": 0.0, "d32": 0.1, "d33": -0.1, "d34": 0.1, "d35": -4.4, "d36": 0.0}}, "ground_state": {"method": "r²SCAN", "program": "dft", "energy_above_hull_meV_per_atom": 11, "magnetic_order": "none"}, "notes_on_the_results": {"notes": ["Elastic constants, with the atoms free and no field: C₁₁ = 145, C₁₂ = 45.7, C₁₃ = 45.5, C₂₂ = 120, C₂₃ = 58.3, C₃₃ = 120, C₄₄ = 30.6, C₅₅ = 26.4 and C₆₆ = 26.6 GPa, among others.", "The longitudinal e is largest in size along a, at +0.24 C/m². Of that, −0.68 comes from the electrons with the atoms held, and +0.92 from the atoms' shifts.", "A plate's most nearly longitudinal thickness vibration has a coupling k² of up to 0.5%, with the plate's normal along a. Along it, the static permittivity with the cell held is 9.6, and the stiffness against stretching is 145 GPa. A shear thickness vibration's k² is up to 1.0%, with the normal along (x, y, z) = (−0.85, −0.43, 0.30). Its motion is along (x, y, z) = (−0.40, 0.75, −0.52), with an e of 0.18 C/m² in size and a stiffness at zero field of 38.4 GPa. The static permittivity along that normal is 9.4.", "In a film that its substrate holds in the plane, the transverse coefficient e₃₁,f, which is the charge on its faces for a stretch in the plane, is up to 0.25 C/m² in size, with the film's normal along a. With that normal, e₃₁,f is −0.25 C/m² for any stretch in the plane. Of the −0.25, +0.55 comes from the electrons with the atoms held, and −0.80 from the atoms' shifts. The harvesting figure e₃₁,f²/ε is up to 0.8 GPa, with the normal along a, where the film's relative permittivity is 9.6.", "In size, the largest longitudinal d is 2.7 pC/N, along a. The largest voltage coefficient g of a plate with electrodes on its faces, which is d over the free crystal's permittivity, both along its normal, is 31.6 mV m/N, along a. The largest shear coefficient of any cut is 4.5 pC/N in size, with the field along (x, y, z) = (−0.87, −0.35, 0.34), and the shear in a plane that contains the field. The hydrostatic coefficient, which is the polarisation that an equal pressure on all sides gives, is 0.7 pC/N in size.", "The electrons' and the atoms' parts largely cancel, so e and the figures that follow from it are rough."]}, "run_times": {"this_property": ["r²SCAN DFPT Γ-point phonons, permittivity and Born charges with their ground state (20 atoms, 60 k-points, further k-points of its own for the field's response): 7.4 min on 16 vCPUs (AMD EPYC).", "r²SCAN single point with Berry-phase polarisation, 6 runs (20 atoms, 120 k-points): 3.1 to 15 min each on 4 vCPUs, summing to 43 min.", "r²SCAN single point with Berry-phase polarisation, 7 runs (20 atoms, 120 k-points): 72 s to 2.4 min each on 16 vCPUs (AMD EPYC), summing to 13 min.", "Together these used 8.4 vCPU-hours."]}}